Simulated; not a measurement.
{"formula": "LiTl2Br3", "space_group": "Pnma", "property": "electric field gradients and quadrupole couplings", "method": {"name": "r²SCAN+rVV10", "program": "dft", "known_error": "In our tests on 74 crystals, 83 quadrupole couplings of various elements lay typically 10% from the measured ones, and within 25% four times in five, though small ones can be far off."}, "notes": ["The gradients are for atoms at rest. Vzz is the tensor's principal value of largest size. A coupling is the size of eQVzz/h, for the isotope's tabulated quadrupole moment Q (Stone, IAEA, INDC(NDS)-0833, 2021). A site's number counts its element's sites in the structure's order.", "Spin–orbit coupling is left out, which can move the gradients at and beside Tl. In our tests it moved some heavy elements' by next to nothing, and Bi's in Bi₂Se₃ by over half.", "We haven't compared a gradient at Tl1 and Tl2 with measurement, so the known error doesn't cover it.", "The remaining notes are on the crystal's structure and ground state.", "Without spin–orbit coupling, the gap in r²SCAN+rVV10 of a halide of Tl or Pb is typically about 10% too narrow.", "With spin–orbit coupling a gap in r²SCAN+rVV10 is usually too narrow, so it needn't be nearer the real one than the gap without."], "caution": "Some of these results are doubtful; see the notes after them.", "values": {"sites": {"Li": {"Vzz_1e21_V_per_m2": 0.025, "asymmetry": 0.64, "isotope": "7Li", "quadrupole_coupling_size_MHz": 0.024, "highest_NQR_line_MHz": 0.013}, "Tl1": {"Vzz_1e21_V_per_m2": 4.22, "asymmetry": 0.88}, "Tl2": {"Vzz_1e21_V_per_m2": -5.26, "asymmetry": 0.34}, "Br1": {"Vzz_1e21_V_per_m2": 0.57, "asymmetry": 0.63, "Vzz_axis": "at 86° to its shortest bond (to Li)", "isotope": "79Br", "quadrupole_coupling_size_MHz": 4.24, "highest_NQR_line_MHz": 2.25}, "Br2": {"Vzz_1e21_V_per_m2": 2.33, "asymmetry": 0.37, "Vzz_axis": "at 69° to its shortest bond (to Li)", "isotope": "79Br", "quadrupole_coupling_size_MHz": 17.4, "highest_NQR_line_MHz": 8.89}, "Br3": {"Vzz_1e21_V_per_m2": 4.63, "asymmetry": 0.22, "Vzz_axis": "along b", "isotope": "79Br", "quadrupole_coupling_size_MHz": 34.5, "highest_NQR_line_MHz": 17.4}}}, "structure": {"cell": {"a": 9.158, "b": 4.437, "c": 18.016}, "sites": [["Li", "4c", 0.1345, 0.25, 0.1339], ["Tl", "4c", 0.0646, 0.25, 0.7095], ["Tl", "4c", 0.2449, 0.25, 0.4568], ["Br", "4c", 0.1973, 0.25, 0.2699], ["Br", "4c", 0.3778, 0.25, 0.0696], ["Br", "4c", 0.4883, 0.25, 0.6021]], "relaxed_in": "r²SCAN+rVV10", "starting_structure": "a calculated one from the Alexandria database"}, "ground_state": {"method": "r²SCAN+rVV10", "program": "dft", "energy_above_hull_meV_per_atom": 17, "magnetic_order": "none"}, "notes_on_the_results": {"notes": ["By Löwdin's projections, Br1's p orbital along the axis of Vzz holds 1.79 electrons, and the two across it 1.83 each on average; Br2's p orbital along the axis of Vzz holds 1.79 electrons, and the two across it 1.83 each on average; Br3's p orbital along the axis of Vzz holds 1.86 electrons, and the two across it 1.85 each on average. These counts move charge from anions to cations, so they compare only between sites with like neighbours, and to about 0.03 electron. In our tests an imbalance of under 0.2 electron followed the gradient poorly.", "Where the asymmetry is near 1, Vzz's sign and axis say little."]}, "run_times": {"this_property": ["r²SCAN+rVV10 single point with electric field gradients (24 atoms, 56 k-points): 29 s on 16 vCPUs (Intel Xeon).", "r²SCAN+rVV10 single point (24 atoms, 56 k-points): 28 s on 16 vCPUs (Intel Xeon).", "Together these used 15 vCPU-minutes."]}}